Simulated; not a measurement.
{"formula": "Cs2AgBiCl6", "space_group": "Fm-3m", "property": "the gap and the moments in a hybrid functional", "method": {"name": "a hybrid functional, starting from the crystal as relaxed in r²SCAN+rVV10", "program": "dft", "settings": {"hybrid": "r2SCANh"}, "run_in": "r²SCANh", "as_run": ["The DFT code calculated the crystal as relaxed in r²SCAN+rVV10, with no atom moved, in r²SCANh, which has 10% exact exchange at every range, with the rest of exchange and correlation from r²SCAN."], "in_general": "Bands and any moments are made self-consistent in the hybrid from the ground state's magnetic order, with atoms held and without spin–orbit coupling. The less a crystal screens, the more exact exchange it needs. In our tests against 125 nonmagnetic solids' measured gaps, HSE06 was mostly nearer where PBE0 gave under 5 eV, which averaged 0.5 too wide. PBE0 was nearer above. Beyond 6.5 eV both fell short. The DFT code gives the levels and the moments, and our own scripts find the band edges among them.", "caveats": ["Spin–orbit coupling, which is left out, may narrow this gap. In our tests on 266 insulators with bismuth, pooled over methods from PBE and r²SCAN to hybrids and G₀W₀, it took 0.45 eV off the gap in the median, and up to 1.7."]}, "notes": ["The DFT code calculated the crystal as relaxed in r²SCAN+rVV10, with no atom moved, in r²SCANh, which has 10% exact exchange at every range, with the rest of exchange and correlation from r²SCAN."], "values": {"band_gap_by_r²SCANh_in_eV": 2.76}, "structure": {"cell": {"a": 10.719}, "sites": [["Cs", "8c", 0.25, 0.25, 0.25], ["Ag", "4a", 0, 0, 0], ["Bi", "4b", 0.5, 0.5, 0.5], ["Cl", "24e", 0.2486, 0, 0]], "relaxed_in": "r²SCAN+rVV10", "starting_structure": "a measured one from the Crystallography Open Database"}, "notes_on_the_results": {"notes": ["Band gap (r²SCANh): 2.76 eV, indirect, from X to L. The least direct gap is 3.83 eV, at a point near k = (0.78, 0.44, 0.22). Spin–orbit coupling, which is left out, may narrow this gap. In our tests on 266 insulators with bismuth, pooled over methods from PBE and r²SCAN to hybrids and G₀W₀, it took 0.45 eV off the gap in the median, and up to 1.7. r²SCAN+rVV10's own gap is 2.13 eV, and its least direct gap is 3.16 eV. Here k is in the reciprocal axes of the conventional cell."]}, "run_times": {"this_calculation": ["r²SCANh single point with band energies (10 atoms, 3×3×3 k-mesh, bands at 4 k-points): 90 s on 16 vCPUs (Intel Xeon)."]}}